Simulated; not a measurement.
{"formula": "AcRhPuO6", "space_group": "P312", "property": "relaxed structure and formation energy", "method": {"name": "r²SCAN", "program": "dft", "known_error": "On compounds of Pa to Cm in our tests, with or without rVV10, it missed over 50 measured formation enthalpies by 0.07 to 0.08 eV per atom and 147 volumes by 2.2% on average."}, "notes": ["A learned potential took the relaxation's first steps, and DFT finished it. No distortion of lower symmetry was looked for, except any that an order of spins or orbitals brings, so the crystal may be unstable against one.", "The values with spin–orbit coupling rest on a further run, with no atom moved and the spins started along c. All the others leave it out. With Pa to Cm we haven't tested the coupling's effect on the formation energy against measurement, and it can differ much between functionals and between programs.", "The hull is built from a list of measured and predicted phases of these elements, in the same method. Most of those were relaxed by a learned potential and then loosely by DFT, which in a few left the potential's cell as it was.", "In our tests the cohesive energies of 22 transition metals missed by 0.4 eV per atom on average, and a compound carries its elements' errors in proportion.", "In our tests the cohesive energies of Th to Cm missed by up to 1 eV per atom.", "The density takes Pu's mass number as 244.", "The formation energy is relative to fcc Rh, fcc Ac, distorted δ-Pu (not its usual form, antiferromagnetic in r²SCAN, unlike the real metal) and O₂ molecules.", "Our list of phases has no other structure of this formula, so none was compared.", "A partly filled 5f shell has several states in r²SCAN, and a calculation can end in one that is up to 0.1 eV per atom above the lowest, with another gap and another ranking of the magnetic orders.", "The moments on plutonium are the spins alone, without the orbital moment, which opposes the spin and is usually as large or larger. The real moments on plutonium, and their order, may be quite different, or they may vanish.", "Actinium and plutonium have no stable isotopes, so this crystal is radioactive.", "r²SCAN can choose the wrong magnetic order, or give one to a crystal that really has none."], "caution": "Some of these results are doubtful; see the notes after them.", "values": {"formation_energy_eV_per_atom": -2.529, "energy_above_hull_meV_per_atom": 70, "cohesive_energy_eV_per_atom": 5.78, "band_gap_eV": 0.55, "gap_is_direct": false, "least_direct_gap_eV": 0.67, "density_g_per_cm3": 8.19, "volume_Å3_per_atom": 15.1, "magnetic_order": "ferromagnetic", "kind_of_order_is_decided_in_this_method": false, "net_moment_μB_per_formula_unit": 2.0, "formation_energy_with_spin_orbit_eV_per_atom": -2.581, "band_gap_with_spin_orbit_eV": 0.55, "dimensions_of_bonding": 3, "is_polar": false, "nearest_neighbours_Å": {"Rh–O": 2.03, "Pu–O": 2.09, "Ac–O": 2.51}, "neighbours": {"Rh": "6 O at 2.03 Å [RhO₆ octahedron, angles 86 to 94°]", "Ac": "6 O at 2.51 Å [AcO₆ octahedron, angles 82 to 99°]", "Pu": "6 O at 2.09 Å [PuO₆ octahedron, angles 83 to 94°]", "O": "1 Rh at 2.03 Å, 1 Pu at 2.09 Å and 1 Ac at 2.51 Å"}, "shortest_distances_of_other_pairs_Å": {"Rh–Pu": 3.06}, "lowest_mixture_of_other_formulas": [{"formula": "AcPuO4", "space_group": "C2/c", "share_of_atoms": 0.667, "formation_energy_eV_per_atom": -3.421, "structure_is_from": "our own calculations"}, {"formula": "RhO2", "space_group": "P4_2/mnm", "share_of_atoms": 0.333, "formation_energy_eV_per_atom": -0.956, "structure_is_from": "the Materials Project"}], "energy_above_that_mixture_meV_per_atom": 70}, "structure": {"cell": {"a": 5.294, "c": 5.599}, "sites": [["Rh", "1a", 0, 0, 0], ["Ac", "1d", "1/3", "2/3", 0.5], ["Pu", "1e", "2/3", "1/3", 0], ["O", "6l", 0.3249, 0.0217, 0.7929]], "relaxed_in": "r²SCAN", "before_relaxation": {"source": "a calculated one from the Alexandria database", "space_group": "P312", "cell": {"a": 5.336, "c": 5.618}, "sites": [["Rh", "1a", 0, 0, 0], ["Ac", "1d", "1/3", "2/3", 0.5], ["Pu", "1e", "2/3", "1/3", 0], ["O", "6l", 0.3265, 0.0219, 0.7908]]}}, "notes_on_the_results": {"notes": ["Through its 6 O, Rh shares edges with 3 Pu, and corners with 6 Ac. Through its 6 O, Ac shares corners with 6 Rh and 6 Pu. Through its 6 O, Pu shares edges with 3 Rh, and corners with 6 Ac.", "The magnetic order is undecided, since the lowest states are too close to rank with confidence.", "A distortion to a lower symmetry strains the crystal by up to 0.2% and shifts atoms by up to 0.04 Å, which is averaged out in the structure that is given. Before that averaging, Pu has 6 O (2 at 2.07, 2 at 2.09 and 2 at 2.10 Å).", "The band gap is indirect, from a point near k = (0.14, 0, 0.5) to a point near k = (0.56, −0.13, 0.24). Both edges of the gap belong to the majority spin. The least direct gap within one spin lies at a point near k = (0.14, 0.02, 0.45). r²SCAN puts the filled 5f levels of plutonium too high and the empty ones too low, so the real gap may be much wider than r²SCAN's, as it was by 1.5 to 2 eV in our tests of three dioxides. Here k is in the reciprocal axes of the conventional cell.", "Spin–orbit coupling changes the gap by at most a third, and on average narrows the direct gaps by under a third of the least one, so the bands are taken not to be inverted by it."]}, "run_times": {"relaxation_and_ground_state": ["The learned potential PET-OMat, first guess at the structure, which DFT may not use (9 atoms): 7 s on 4 vCPUs (Intel Xeon).", "r²SCAN single point, 16 runs: from 27 s (9 atoms, 150 k-points, light settings) to 1.7 min (9 atoms, 5×5×5 k-mesh, spin-polarised, light settings) on 4 vCPUs (Intel Xeon), summing to 19 min.", "r²SCAN single point, 26 runs (spin-polarised): from 16 s (9 atoms, 96 k-points, light settings) to 4.8 min (18 atoms, 147 k-points) on 16 vCPUs, summing to 38 min.", "r²SCAN relaxation, 6 runs (spin-polarised): from 98 s (9 atoms, 7×7×7 k-mesh, 6 steps) to 12 min (36 atoms, 45 k-points, 7 steps) on 16 vCPUs, summing to 27 min.", "r²SCAN single point with band energies, 3 runs (9 atoms, 300 k-points, spin-polarised): from 61 s (bands at 41 k-points) to 2.2 min (bands at 278 k-points) on 16 vCPUs (Intel Xeon), summing to 4.7 min.", "r²SCAN single point with band energies, 2 runs (9 atoms, 96 k-points, bands at 22 k-points, spin-polarised): 1.8 to 2.8 min each on 4 vCPUs (Intel Xeon).", "r²SCAN+SOC single point with band energies, 2 runs (9 atoms, 96 k-points): 62 s (bands at 22 k-points) and 9.2 min (with a search for the band edges over many further k-points) on 16 vCPUs.", "Together these used 23 vCPU-hours."]}}